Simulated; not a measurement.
{"formula": "MgCdPo2", "space_group": "R3m", "property": "Bader charges", "method": {"name": "r²SCAN+rVV10, with Bader's analysis of the density", "program": "our DFT code", "known_error": "In our tests on over 100 crystals, our DFT code's and VASP's mean charges of an element differed by 0.01 e in the median, and by about 0.3 e at most, in perchlorates, where our DFT code's match a calculation with all the electrons."}, "notes": ["Sites are numbered by element in the order of the structure's list, and are given only where an element's atoms differ by 0.05 e or more.", "A Bader charge is not an oxidation state: in a salt it's usually smaller, and in an alloy it also counts how the atoms share the space.", "Our own script averages the atoms' charges, and gives any maximum of the density on a bond between two like atoms of a non-metal or metalloid to those atoms.", "The values leave out spin–orbit coupling.", "The remaining notes are on the crystal's structure and ground state.", "Nearly all the compounds of Po from which the hull is built are copies of like elements' compounds, so a missing competing phase is likelier than usual.", "Without spin–orbit coupling, the gap in r²SCAN+rVV10 of a compound of Pb, Bi or Po can be far wider than the real one, as it is in PbTe and Bi₂Te₃.", "With spin–orbit coupling a gap in r²SCAN+rVV10 is usually too narrow, so it needn't be nearer the real one than the gap without."], "structure": {"cell": {"a": 4.719, "c": 23.04}, "sites": [["Mg", "3a", 0, 0, 0], ["Cd", "3a", 0, 0, 0.4985], ["Po", "3a", 0, 0, 0.3724], ["Po", "3a", 0, 0, 0.8753]], "relaxed_in": "r²SCAN+rVV10", "starting_structure": "a calculated one, made by putting other elements into a structure from the Materials Project or the Crystallography Open Database, with its cell estimated from like compounds, by learned potentials and a fit to DFT's volumes"}, "values": {"mean_charges_e": {"Mg": 1.56, "Cd": 0.5, "Po": -1.03}, "charges_of_unlike_sites_e": {"Po1": -1.3, "Po2": -0.77}, "mean_basin_volumes_Å3": {"Mg": 8.4, "Cd": 26.5, "Po": 56.6}}, "ground_state": {"method": "r²SCAN+rVV10", "program": "our DFT code", "energy_above_hull_meV_per_atom": 4, "magnetic_order": "none"}, "run_times": {"this_property": ["Our DFT code, r²SCAN+rVV10 single point with Bader charges (4 atoms, 256 k-points): 27 s on 4 vCPUs (Intel Xeon)."]}}